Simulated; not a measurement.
{"formula": "Sb3Se4", "space_group": "C2/m", "property": "Bader charges", "method": {"name": "r²SCAN+rVV10, with Bader's analysis of the density", "program": "our DFT code", "known_error": "In our tests on over 100 crystals, our DFT code's and VASP's mean charges of an element differed by 0.01 e in the median, and by about 0.3 e at most, in perchlorates, where our DFT code's match a calculation with all the electrons."}, "notes": ["Sites are numbered by element in the order of the structure's list, and are given only where an element's atoms differ by 0.05 e or more.", "A Bader charge is not an oxidation state: in a salt it's usually smaller, and in an alloy it also counts how the atoms share the space.", "Our own script averages the atoms' charges, and gives any maximum of the density on a bond between two like atoms of a non-metal or metalloid to those atoms.", "Electrons between the atoms, as in an electride, count as an atom's unless the density has a maximum there.", "The values leave out spin–orbit coupling."], "structure": {"cell": {"a": 7.668, "b": 3.958, "c": 12.992, "beta": 101.18}, "sites": [["Sb", "2a", 0, 0, 0], ["Sb", "4i", 0.4705, 0, 0.2779], ["Se", "4i", 0.1463, 0, 0.3917], ["Se", "4i", 0.2938, 0, 0.8706]], "relaxed_in": "r²SCAN+rVV10", "starting_structure": "a calculated one from the Alexandria database"}, "values": {"mean_charges_e": {"Sb": 0.85, "Se": -0.64}, "charges_of_unlike_sites_e": {"Sb1": 0.78, "Sb2": 0.89, "Se1": -0.59, "Se2": -0.69}, "mean_basin_volumes_Å3": {"Sb": 24.4, "Se": 30.0}}, "ground_state": {"method": "r²SCAN+rVV10", "program": "our DFT code", "energy_above_hull_meV_per_atom": 95, "magnetic_order": "none"}, "run_times": {"this_property": ["Our DFT code, r²SCAN+rVV10 single point with Bader charges (7 atoms, 507 k-points): 13 s on 16 vCPUs (AMD EPYC)."]}}